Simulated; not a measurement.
{"formula": "BaNb10SiO19", "space_group": "P6_3", "property": "orbital make-up of the electronic states", "method": {"name": "r²SCAN, with Löwdin's projections of the states", "program": "our DFT code", "known_error": "In our tests on 61 crystals, our DFT code and VASP agreed within 0.05 eV on a centre and 1 point on a share nine times in ten, but another choice of orbitals often changes a share by 10 to 60% of itself, and typically moves a centre by 0.1 eV, or by 0.3 for an early metal's d and 0.7 for a metal's p."}, "notes": ["Our DFT code projects the states on free atoms' orbitals, made orthogonal by Löwdin's method, and our own script averages over energy, so counts and shares are approximate.", "A shell's centre is the mean energy of the middle 80% of its filled states, over all its element's atoms, and its marks are the means around their 10% and 90% points. Its count includes its share of the bonds, so a formally empty shell has one too.", "What a shell has below the lowest energy that is counted, as in the 2s bands of N, O and F, is left out, so its count can be short.", "Energies are from the valence-band top, and states are counted down to −12 eV, or −17 for Ba 5p. A shell may have gaps between its marks, so its centre is a mean and needn't be a level. Weight in a distant band can pull a mark far out, and the centre too.", "The shares of the highest filled and the lowest empty state are means over any states that are degenerate with them. Those within 0.3 eV can differ, since a flatter band nearby can outweigh that state.", "The rest of the states lies in shells that aren't named, such as most elements' outer s, or in no orbital, as between the atoms. Most metals' empty p shells aren't projected on, so their neighbours' counts and shares take in part of that weight.", "The empty d shell of Ba is projected on for the shares, and not for the counts.", "The d shell of Ba is wide enough to take in part of the neighbours' states, so its weight in the filled states can be too high.", "These states are calculated without spin–orbit coupling, which would split Ba 5p.", "The remaining notes are on the crystal's structure and ground state.", "r²SCAN can choose the wrong magnetic order, or give one to a crystal that really has none."], "caution": "The crystal's structure or ground state is in some doubt; see the notes after the results.", "structure": {"cell": {"a": 7.772, "c": 14.521}, "sites": [["Ba", "2b", "1/3", "2/3", -0.0004], ["Nb", "2b", "1/3", "2/3", 0.2595], ["Nb", "6c", 0.0464, 0.8195, 0.4182], ["Nb", "6c", 0.1145, 0.639, 0.7528], ["Nb", "6c", 0.1368, 0.4503, 0.5917], ["Si", "2a", 0, 0, 0.2012], ["O", "2a", 0, 0, 0.3148], ["O", "6c", 0.0503, 0.7923, 0.9927], ["O", "6c", 0.079, 0.8508, 0.6716], ["O", "6c", 0.0953, 0.6427, 0.5101], ["O", "6c", 0.1001, 0.592, 0.1721], ["O", "6c", 0.1338, 0.4355, 0.839], ["O", "6c", 0.1587, 0.4245, 0.3292]], "relaxed_in": "r²SCAN", "starting_structure": "a calculated one from the Materials Project"}, "values": {"filled_shells": {"Ba 5p": {"electrons_per_atom": 5.9, "centre_eV": -12.94, "lower_mark_eV": -13.0, "upper_mark_eV": -11.7}, "Nb 4d": {"electrons_per_atom": 3.1, "centre_eV": -3.67, "lower_mark_eV": -7.2, "upper_mark_eV": -0.5}, "Si 3p": {"electrons_per_atom": 0.8, "centre_eV": -7.57, "lower_mark_eV": -8.4, "upper_mark_eV": -4.3}, "O 2p": {"electrons_per_atom": 4.9, "centre_eV": -5.25, "lower_mark_eV": -7.3, "upper_mark_eV": -3.5}}, "shares_within_0.3_eV_of_the_valence_band_top_percent": {"Nb 4d": 76, "O 2p": 20, "the rest": 4}, "shares_within_0.3_eV_of_the_conduction_band_bottom_percent": {"Nb 4d": 81, "O 2p": 15, "the rest": 3}, "shares_of_the_highest_filled_state_percent": {"Nb 4d": 75, "O 2p": 21, "the rest": 4}, "shares_of_the_lowest_empty_state_percent": {"Nb 4d": 83, "O 2p": 14, "the rest": 3}}, "ground_state": {"method": "r²SCAN", "program": "our DFT code", "energy_above_hull_meV_per_atom": 0, "magnetic_order": "antiferromagnetic"}, "notes_on_the_results": {"notes": ["The highest energy at which Ba 5p holds most of the states is −12.88 eV, and the next band begins 2.75 eV above that.", "The remaining notes are on the crystal's structure and ground state.", "Where a spin is spread over several atoms, as here, the gap in r²SCAN was typically about half of HSE06's in our tests."]}, "run_times": {"this_property": ["Our DFT code, r²SCAN single point with density of states, 2 runs (124 atoms, 36 k-points, 140-point k-mesh for the density of states, spin-polarised): 58 to 59 min each on 16 vCPUs (AMD EPYC).", "Of these, the runs added for the analysis of the shells (methods run: r²SCAN) used 16 vCPU-hours.", "Of these, the runs added for the analysis of the band edges (methods run: r²SCAN) used 16 vCPU-hours.", "A calculation may also rest on runs that weren't added for it."]}}